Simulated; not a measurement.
{"formula": "BiMg2FeO6", "space_group": "R3", "property": "relaxed structure and formation energy", "method": {"name": "r²SCAN+U (U = 2.5 eV on Fe)", "program": "dft", "known_error": "On oxides and halides with a U in our tests, it missed measured formation enthalpies by 0.03 eV per atom and volumes by 1% on average. Its competing phases and elements may have used any of our builds. Put on one zero, their energies agreed within 0.13 meV per atom in nine of ten, but about one magnetic run in fifty ended in another state."}, "notes": ["A learned potential took the relaxation's first steps, and DFT finished it. No distortion of lower symmetry was looked for, except any that an order of spins or orbitals brings, so the crystal may be unstable against one.", "The values with spin–orbit coupling rest on a further run, with no atom moved and the spins started along c. All the others leave it out. In our tests on four compounds of Pb, formation energies lay 0.12 eV per atom below measured enthalpies on average without the coupling, and 0.03 below with it.", "The hull is built from a list of measured and predicted phases of these elements, in the same method. Most of those were relaxed by a learned potential and then loosely by DFT, which in a few left the potential's cell as it was.", "The energies of the metals with a U, and of O₂, F₂ and Cl₂, each have a shift that is fitted to measured formation enthalpies.", "A label such as Mg1 counts that element's sites, in the structure's order.", "The formation energy is relative to rhombohedral Bi, hcp Mg, Fe's fitted energy and O₂'s fitted energy.", "Our list of phases has no other structure of this formula, so none was compared.", "Its gap is called direct or indirect in the zone of the magnetic cell, which is twice as large as the crystal's primitive cell and folds its bands.", "In our tests on oxides, the gap in r²SCAN with a U missed measured ones by 0.5 eV on average, and was about as often too wide as too narrow.", "r²SCAN+U can choose the wrong magnetic order, or give one to a crystal that really has none."], "values": {"formation_energy_eV_per_atom": -2.003, "energy_above_hull_meV_per_atom": 21, "band_gap_eV": 1.71, "gap_is_direct": true, "least_direct_gap_eV": 1.71, "density_g_per_cm3": 6.11, "volume_Å3_per_atom": 11.12, "magnetic_order": "antiferromagnetic", "kind_of_order_is_decided_in_this_method": true, "net_moment_μB_per_formula_unit": 0.0, "formation_energy_with_spin_orbit_eV_per_atom": -1.958, "band_gap_with_spin_orbit_eV": 1.73, "dimensions_of_bonding": 3, "is_polar": true, "nearest_neighbours_Å": {"Fe–O": 1.97, "Mg–O": 2.03, "Bi–O": 2.07}, "neighbours": {"Bi": "6 O (3 at 2.07 and 3 at 2.17 Å) [BiO₆ octahedron, angles 79 to 102°]", "Mg1": "6 O (3 at 2.03 and 3 at 2.17 Å) [MgO₆ octahedron, angles 80 to 104°]", "Mg2": "6 O (3 at 2.05 and 3 at 2.15 Å) [MgO₆ octahedron, angles 77 to 103°]", "Fe": "6 O (3 at 1.97 and 3 at 2.13 Å) [FeO₆ octahedron, angles 78 to 103°]", "O1": "1 Fe at 1.97 Å, 2 Mg at 2.05 and 2.17 Å and 1 Bi at 2.17 Å", "O2": "2 Mg at 2.03 and 2.15 Å, 1 Bi at 2.07 Å and 1 Fe at 2.13 Å"}, "shortest_distances_of_other_pairs_Å": {"Bi–Mg": 2.93, "Mg–Fe": 2.97, "Bi–Fe": 3.8, "Mg–Mg": 3.82}, "lowest_mixture_of_other_formulas": [{"formula": "Bi2Mg4O9", "space_group": "P-3c1", "share_of_atoms": 0.5, "formation_energy_eV_per_atom": -2.125, "structure_is_from": "Alexandria"}, {"formula": "MgFe2O4", "space_group": "P4_122", "share_of_atoms": 0.35, "formation_energy_eV_per_atom": -2.111, "structure_is_from": "the Materials Project"}, {"formula": "Bi2MgO6", "space_group": "P4_2/mnm", "share_of_atoms": 0.15, "formation_energy_eV_per_atom": -1.486, "structure_is_from": "the Materials Project"}], "energy_above_that_mixture_meV_per_atom": 21}, "structure": {"cell": {"a": 5.235, "c": 14.054}, "sites": [["Bi", "3a", 0, 0, 0], ["Mg", "3a", 0, 0, 0.2082], ["Mg", "3a", 0, 0, 0.7088], ["Fe", "3a", 0, 0, 0.4973], ["O", "9b", 0.0091, 0.6986, 0.1042], ["O", "9b", 0.0391, 0.3707, 0.2687]], "relaxed_in": "r²SCAN+U (U = 2.5 eV on Fe)", "before_relaxation": {"source": "a calculated one from the Alexandria database", "space_group": "R3", "cell": {"a": 5.305, "c": 14.235}, "sites": [["Bi", "3a", 0, 0, 0], ["Mg", "3a", 0, 0, 0.2079], ["Mg", "3a", 0, 0, 0.7095], ["Fe", "3a", 0, 0, 0.4984], ["O", "9b", 0.0089, 0.6975, 0.1046], ["O", "9b", 0.0427, 0.3719, 0.2682]]}}, "notes_on_the_results": {"notes": ["Through its 6 O, Bi shares a face with 1 Mg, edges with 3 Mg, and corners with 3 Mg and 6 Fe. Through its 6 O, Mg1 shares a face with 1 Bi, edges with 3 Fe, and corners with 3 Bi and 6 Mg (Mg–O–Mg 130 to 132°). Through its 6 O, Mg2 shares a face with 1 Fe, edges with 3 Bi, and corners with 6 Mg (Mg–O–Mg 130 to 132°) and 3 Fe. Through its 6 O, Fe shares a face with 1 Mg, edges with 3 Mg, and corners with 6 Bi and 3 Mg.", "The relaxed crystal is itself among the listed phases, one from Alexandria.", "Occupations of the d shells' natural orbitals, out of 1 for each spin, with U = 2.5 eV on Fe: Fe, majority 1.00 × 3, 0.99 × 2 and minority 0.25 × 2, 0.09 × 3."]}, "run_times": {"relaxation_and_ground_state": ["The learned potential PET-OMat, first guess at the structure, which DFT may not use (10 atoms): 13 s on 4 vCPUs (AMD EPYC).", "r²SCAN+U single point, 8 runs: from 6 s (10 atoms, 4×4×4 k-mesh, light settings) to 22 s (10 atoms, 7×7×7 k-mesh, spin-polarised) on 4 vCPUs (AMD EPYC), summing to 92 s.", "r²SCAN+U single point, 2 runs (spin-polarised): 10 s (10 atoms, 432 k-points) and 31 s (20 atoms, 216 k-points) on 16 vCPUs (AMD EPYC).", "r²SCAN+U relaxation (10 atoms, 98 k-points, spin-polarised, 6 steps): 8 s on 16 vCPUs (AMD EPYC).", "r²SCAN+U single point with band energies, 3 runs (20 atoms, spin-polarised): from 12 s (32 k-points, bands at 12 k-points) to 60 s (216 k-points, bands at 154 k-points) on 16 vCPUs (AMD EPYC), summing to 98 s.", "r²SCAN+U+SOC single point with band energies (20 atoms, 32 k-points, bands at 12 k-points): 63 s on 16 vCPUs (AMD EPYC).", "Together these used 63 vCPU-minutes."]}}